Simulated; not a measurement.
{"step": "Pt(PF3)3* → Pt(PF3)2* + PF3*", "face": "PtSi(011)", "about": "Part of a network of reactions for the thermal atomic layer deposition of PtSi on itself. The slab was cut from the crystal at rev-vdW-DF2's lattice (a = 5.657, b = 3.626, c = 5.967 Å), and is 8.2 Å thick, with its lowest 50% of atoms held and Si outermost. In rev-vdW-DF2 it had the lowest surface energy of 37 endings of 9 low-index faces that aren't polar, each in its smallest cell, at chemical potentials midway between those of the film's equilibria with its two neighbouring solids. In rev-vdW-DF2's tests of this slab with Cl, CO and an adatom, a finer k-mesh than the energies' moved an energy of adsorption by up to 0.02 eV (1.4%), and more held layers by 0.11 eV (9.7%), where the percentages are of those energies' mean size.", "method": "Plane-wave PAW DFT in our DFT code. rev-vdW-DF2 made the structures and vibrations, from starts that learned potentials proposed, and r²SCAN+rVV10, optB88-vdW and RPBE are single points on those structures. optB88-vdW is close kin to rev-vdW-DF2, so their agreement shows little, and RPBE has no dispersion, so it binds large fragments too weakly. A star marks what is adsorbed. Each fragment is alone in its cell on a clean face, where a film that grows is crowded and rough. Energies are electronic, with no zero-point energy unless they say so. The slab is Pt48Si48, with its lowest 48 atoms held, in a cell of 1.58 nm² by 25 Å, with a dipole correction. Its k-mesh is 2×2 shifted for structures and 2×2 shifted for energies, which are extrapolated from a Gaussian smearing of 0.2 eV. Each energy had a search for lower electronic states. rev-vdW-DF2's also tested for a magnet, and the other methods have spin only where it found one. Wavenumbers are with the slab held still, so by the reduced mass the stretch of a bond to one of its atoms is too low, by up to about half where that atom is much the lighter. Reactants and products are each at their lowest found, and apart, from runs that aren't among those timed here. Atoms count as bonded within 1.22 times the sum of their covalent radii plus 0.1 Å, and hollows of different stacking aren't told apart.", "search": "The learned potential PET-MAD began 18 scans and 40 guesses with the bonds half made, and refined the lowest, which it also tried at 24 other places. Another learned potential climbed from 32 copies of the lowest tops. DFT tried 4 of the lowest paths, and a lower one may exist. Moves between sites and conformers are taken to be faster than the step. One calculator jumped between all these structures, which is the likely cause of any warning on its trajectory's energy.", "known_errors": ["Against 15 barriers of small molecules on Ru, Rh, Ir and NiAl, derived from measurements (three are those of functionals that match molecular beams, one of them RPBE), the mean absolute error was 0.41 eV (46% of the mean size) in rev-vdW-DF2, 0.50 (55%) in r²SCAN+rVV10, 0.35 (39%) in optB88-vdW and 0.16 (18%) in RPBE. On average rev-vdW-DF2 put the 7 from the gas 0.56 eV (77%) too low, the 5 splittings on the surface 0.29 eV (31%) too low and the 3 recombinations 0.28 eV (22%) too high. In rev-vdW-DF2, 29 differences between them of over 0.2 eV (0.87 on average) were 58% off, and 86% had the right sign. So rev-vdW-DF2 missed our pass mark (0.2 eV and 25%, with differences under 50% off and 85% right in sign). RPBE met it. Trends between faces are barely tested. No measured case had a halogen, a precursor or a large ligand, or was on Mo or a silicide.", "In all 26 whole reactions that were checked against tabulated enthalpies (of metal halides, carbonyls and RuO₄), all four methods put the way from the gaseous precursor to the film too far uphill, by a mean 1.6 to 1.9 eV a molecule (47% to 57% of the mean size). Their spread doesn't show this error, and how it's shared among the steps is unknown.", "A random 162 steps were searched again on PET-MAD alone, about three times as hard and from another seed. In rev-vdW-DF2 its top was over 0.1 eV lower (about 14% of a typical barrier) in 24, and that much higher in 11. Only 10 of the lower ones were converged saddles that lead to the products, and those were at most 0.5 eV lower.", "As a test of the program alone, VASP made r²SCAN+rVV10 single points on the same structures for 1099 steps of smaller fragments without spin. Its barriers differed from our DFT code's by a mean 0.004 eV (0.6% of their mean size), and by at most 0.03."], "outcome": "The top is a saddle that was converged on DFT's forces, with a negative curvature along its mode. DFT relaxations from its two sides gave the structures before and after it. Those could stop at 0.05 eV/Å, so either may be a shelf and no true minimum.", "top_above_the_reactants_eV": {"rev-vdW-DF2": 0.36, "r²SCAN+rVV10": 0.48, "optB88-vdW": 0.34, "RPBE": 0.34, "range": "0.14 eV, 37% of their mean size (0.14 eV without RPBE)"}, "reaction_energy_eV": {"rev-vdW-DF2": -0.38, "r²SCAN+rVV10": -0.52, "optB88-vdW": -0.27, "RPBE": -0.21, "range": "0.31 eV, 90% of their mean size (0.25 eV without RPBE)", "signs": "agree"}, "rates": {"about": "By transition-state theory, at kT/h over the highest in free energy of the top and the two sides, with no tunnelling, diffusion or count of equivalent paths. Where two fragments meet, a constant is per site, and is to be multiplied by both coverages. The adsorbate's atoms vibrate harmonically on a rigid slab, with imaginary modes and those under 50 cm⁻¹ raised to that, which understates the entropy of what is loosely bound.", "°C": [200, 300, 400], "forward": {"rev-vdW-DF2_zero_point_change_to_the_top_eV": -0.03, "rev-vdW-DF2_prefactor_over_the_top_at_300_°C_per_s": "1.7e+13", "log10_rate_constant_per_s": {"rev-vdW-DF2": [9.7, 10.4, 10.8], "r²SCAN+rVV10": [8.4, 9.3, 9.9], "optB88-vdW": [9.9, 10.5, 11.0], "RPBE": [9.9, 10.5, 11.0], "range": [1.5, 1.2, 1.1], "range_without_RPBE": [1.5, 1.2, 1.1]}}, "backward": {"rev-vdW-DF2_zero_point_change_to_the_top_eV": -0.04, "rev-vdW-DF2_prefactor_over_the_top_at_300_°C_per_s": "4.9e+13", "log10_rate_constant_per_s": {"rev-vdW-DF2": [6.3, 7.6, 8.6], "r²SCAN+rVV10": [3.5, 5.3, 6.6], "optB88-vdW": [7.6, 8.7, 9.5], "RPBE": [8.3, 9.3, 10.0], "range": [4.8, 4.0, 3.4], "range_without_RPBE": [4.1, 3.4, 2.9]}}}, "in_rev-vdW-DF2": {"apart": {"Pt(PF3)3*": "Pt to 1 Pt and 1 Si", "Pt(PF3)2*": "Pt to 2 Pt and 2 Si", "PF3*": "P to 1 Pt"}, "along_the_path": {"before": {"eV_against_the_top_on_the_structures_mesh": -0.31, "parting_Pt1–P7_Å": 2.28, "bonded": "Pt to 1 Pt and 1 Si"}, "top": {"eV_against_the_top_on_the_structures_mesh": 0.0, "parting_Pt1–P7_Å": 2.78, "bonded": "Pt to 1 Pt and 2 Si"}, "after": {"eV_against_the_top_on_the_structures_mesh": -0.54, "parting_Pt1–P7_Å": 4.26, "bonded": "Pt to 2 Pt and 2 Si"}}, "at_the_top": {"bonds_to_the_slab_Å": {"Pt1–Si(s)": [2.51, 2.66], "Pt1–Pt(s)": [2.84]}, "own_bonds_Å": {"Pt1–P3": 2.22, "F2–P3": 1.57, "P3–F4": 1.57, "P3–F5": 1.57, "Pt1–P7": 2.78, "F6–P7": 1.59, "P7–F8": 1.59, "P7–F9": 1.59, "Pt1–P11": 2.29, "F10–P11": 1.57, "P11–F12": 1.57, "P11–F13": 1.57}, "bader_charge_e": -0.21, "bader_charges_e": {"Pt1": -0.47, "F2": -0.79, "P3": 2.54, "F4": -0.8, "F5": -0.79, "F6": -0.79, "P7": 2.38, "F8": -0.79, "F9": -0.8, "F10": -0.78, "P11": 2.49, "F12": -0.8, "F13": -0.8}, "work_function_eV": {"clean": 5.07, "with_it": 4.96}, "d_band_centre_of_the_bonded_atoms_when_clean_eV": -3.52, "largest_move_of_a_slab_atom_Å": 0.11, "wavenumbers_cm-1": "73i 15 20 24 29 35 44 45 49 55 57 63 78 88 105 155 167 182 189 197 221 313 323 332 343 346 349 443 468 489 765 780 795 805 828 838 845 854 860", "structure_Å": "Pt1 0.00 0.00 1.73; F2 -0.99 1.61 4.39; P3 -1.49 1.00 3.03; F4 -2.22 2.27 2.46; F5 -2.75 0.22 3.57; F6 0.32 -2.40 4.16; P7 -0.28 -2.59 2.69; F8 0.00 -4.16 2.58; F9 -1.81 -2.67 3.09; F10 2.08 0.45 4.26; P11 2.06 0.07 2.73; F12 2.93 -1.24 2.81; F13 3.15 1.08 2.23; Pt(s) 0.63 -0.45 -1.00; Si(s) -1.63 -0.61 -0.07; Si(s) 0.73 1.85 -0.03"}}, "run_times": ["a search for a fragment's poses with the learned potential PET-MAD (109 atoms): 884 s on 16 vCPUs (AMD EPYC).", "a search for a step's saddles with the learned potential PET-MAD (109 atoms): 1,593 s on 16 vCPUs (Intel Xeon).", "rev-vdW-DF2 search for a saddle and its ends in our DFT code, with the learned potential PET-MAD choosing the steps, 2 runs (109 atoms): 1,427 to 6,785 s each on 16 vCPUs (Intel Xeon).", "rev-vdW-DF2 relaxation of a slab in our DFT code (96 atoms): 43 s on 16 vCPUs (AMD EPYC).", "rev-vdW-DF2 single point on a slab in our DFT code, with a search for lower electronic states, 3 runs (96 to 109 atoms): 25 to 295 s each on 16 vCPUs (AMD EPYC).", "r²SCAN+rVV10 single point on a slab in our DFT code, with a search for lower electronic states, 2 runs (96 to 109 atoms): 137 to 474 s each on 16 vCPUs (AMD EPYC, Intel Xeon).", "optB88-vdW single point on a slab in our DFT code, with a search for lower electronic states, 2 runs (96 to 109 atoms): 42 to 63 s each on 16 vCPUs (AMD EPYC, Intel Xeon).", "RPBE single point on a slab in our DFT code, with a search for lower electronic states, 2 runs (96 to 109 atoms): 25 to 85 s each on 16 vCPUs (AMD EPYC, Intel Xeon).", "searches for saddles and their ends with a learned potential, and not DFT (109 atoms): 10 s on one shared H100.", "rev-vdW-DF2 force constants of an adsorbate by finite differences in our DFT code, 3 runs (109 atoms): 449 to 580 s each on 16 vCPUs (AMD EPYC)."]}